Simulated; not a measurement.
{"formula": "K2FeO4", "space_group": "Pnma", "property": "band gap and magnetic moments under pressure", "method": {"name": "r²SCAN+U (U = 2.5 eV on Fe), from cells of slightly less and more volume with the shape and atoms relaxed, at 0 K", "program": "dft", "known_error": "In our tests of r²SCAN on nine mostly stiff crystals without moments, the gap's dE/d ln V was on average 1.0 eV from the measured one and its dE/dP 7 meV per GPa, though a soft crystal's error per GPa can be many times that, and those tests say nothing of a magnet's slopes."}, "notes": ["The remaining notes are on the crystal's structure and ground state.", "In our tests on oxides, the gap in r²SCAN with a U missed measured ones by 0.5 eV on average, and was about as often too wide as too narrow.", "r²SCAN+U can choose the wrong magnetic order, or give one to a crystal that really has none."], "caution": "Some of these results are doubtful; see the notes after them.", "values": {"gap_slope_with_pressure_meV_per_GPa": -8.4, "gap_slope_with_log_volume_eV": 0.26, "least_direct_gap_slope_with_log_volume_eV": 0.31, "log_moment_slope_with_log_volume": 0.07, "hydrostatic_bulk_modulus_GPa": 31.3}, "structure": {"cell": {"a": 7.648, "b": 5.789, "c": 10.263}, "sites": [["K", "4c", 0.0168, 0.25, 0.1952], ["K", "4c", 0.3387, 0.25, 0.9107], ["Fe", "4c", 0.2691, 0.25, 0.5774], ["O", "4c", 0.2031, 0.25, 0.4248], ["O", "4c", 0.4824, 0.25, 0.5866], ["O", "8d", 0.1896, 0.019, 0.6486]], "relaxed_in": "r²SCAN+U (U = 2.5 eV on Fe)", "starting_structure": "a calculated one from the Materials Project"}, "ground_state": {"method": "r²SCAN+U", "program": "dft", "energy_above_hull_meV_per_atom": 73, "band_gap_eV": 2.14, "magnetic_order": "antiferromagnetic", "kind_of_order_is_decided_in_this_method": false}, "notes_on_the_results": {"notes": ["With 2% less and more volume (steps of 0.02 in ln V), and the shape and atoms relaxed, in the same magnetic order, the pressure changes by +0.66 and −0.59 GPa, which is a bulk modulus of 31.3 GPa. Each 1% of volume changes a by 0.23%, b by 0.40% and c by 0.37%.", "The r²SCAN+U gap changes by −7 meV when squeezed and by +4 meV when stretched, so dE/d ln V is 0.26 eV and dE/dP is −8.4 meV per GPa.", "The least direct gap changes by −7 meV when squeezed and by +6 meV when stretched, so its dE/d ln V is 0.31 eV and its dE/dP is −9.9 meV per GPa.", "The integral of the spin density's size, which is 0.33 μB per atom, changes by −0.15% when squeezed and by +0.14% when stretched, so d ln m/d ln V is 0.07.", "A slope of under 1 eV in the volume is within the method's error, so even its sign is unsure.", "The remaining notes are on the crystal's structure and ground state.", "The magnetic order is undecided, since the lowest states are too close to rank with confidence.", "The gap depends on the order: in r²SCAN+U and on the same k-points, another state, with a net moment of 1.0 μB per formula unit, has a gap that is 0.14 eV narrower."]}, "run_times": {"this_property": ["r²SCAN+U relaxation in a fixed cell, 6 runs (28 atoms, 90 k-points, spin-polarised): from 55 s (2 steps) to 2.4 min (5 steps) on 16 vCPUs (AMD EPYC), summing to 9.0 min.", "r²SCAN+U single point with band energies, 3 runs (28 atoms, 90 k-points, bands at 53 k-points, spin-polarised): 65 to 82 s each on 16 vCPUs (AMD EPYC), summing to 3.5 min.", "Together these used 3.4 vCPU-hours."]}}